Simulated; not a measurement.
{"material": "amorphous SiO₂/largely crystalline HfO₂ with an oxide layer of 50% Al and 50% Ra", "family": "dipole layers between amorphous silica and largely crystalline hafnia", "design": {"dopant": "Ra", "codopant": "Al", "share": 50}, "added_cations_1e14_per_cm2": {"Al": 3.63, "Ra": 3.63}, "method": "Learned potentials made this structure. NEP89 quenched the two films, and PET-MAD relaxed them, and then, with every mass set to 25 u, melted the middle of the stack at 5000 K, held it at 3200 K for 4.5 ps, cooled it to 1400 K in 9 ps and then to 100 K, and relaxed it. r²SCAN at 500 eV (PAW, Γ point, dipole correction) then relaxed it for up to 12 steps, towards 0.12 eV/Å. Atoms tagged 0 stayed where the potentials put them, and those tagged 2 moved as one body. The undoped stacks' and crystalline oxides' values were calculated beforehand in the DFT code, with the same PAW files. A threshold shift is the vacuum step of a blank, which is the same stack with a layer of HfO₂, less this stack's.", "check_against_measurements": "This method missed its check: for six elements, differences between mean shifts were 0.32 V off, where 0.25 was allowed and predicting no change gives 0.44. That supports a large change's direction, and not its size. The other quantities are unchecked. Measured with Al alone, in other stacks: +40 mV for each 10¹⁴/cm² (Suarez-Segovia et al., IEEE Electron Device Letters), and +0.12 V for 0.56 nm of its oxide (Zheng et al., IEEE Transactions on Electron Devices, 2022). No measured shift was compared for Ra.", "limits": "There is no silicon channel, gate metal or fixed charge, and the layer was put at the interface by hand. The potentials have no explicit long-range electrostatics. PET-MAD's energies favour large dipoles more than r²SCAN's do, so it probably exaggerates differences between layers. The slab's free faces can set its gap. The melt's height is fixed by an assumed volume for each oxide, which the added thickness mostly repeats.", "note": "This is one small glass. Its step scatters from glass to glass by 0.6 to 1.2 V, depending on the layer, so only the mean of many is a prediction. A state's shares are as the DFT code divides it among the atoms, and another division would give other shares.", "zero_of_the_shifts": "The blank only adds HfO₂ to HfO₂, which should shift nothing, yet its vacuum step lies 0.26 ± 0.05 V from that of the stack with no layer, for an unknown cause. So the zero of these shifts is unsure by about that much, and those from the blank were mostly more negative than the measured ones.", "threshold_shift_of_all_cells_V": {"mean": -0.494, "standard_error": 0.077, "cells": 127, "mean_from_the_stack_with_no_layer": -0.227}, "r2SCAN": {"vacuum_step_hafnia_less_silica_eV": -0.991, "slab_gap_eV": 4.517, "highest_filled_state_shares": {"Si": 0.01, "O": 0.92, "Hf": 0.02, "Ra": 0.05, "Al": 0.0}, "lowest_empty_state_shares": {"Si": 0.0, "O": 0.4, "Hf": 0.6, "Ra": 0.0, "Al": 0.0}, "threshold_shift_V": -0.489, "largest_force_left_eV_per_angstrom": 0.598, "dopants": {"Al": {"effective_coordination_number": 3.9, "oxygen_bond_angstrom": 1.791, "share_of_its_oxygens_on_Si": 0.62, "share_of_its_oxygens_on_Hf": 0.38}, "Ra": {"effective_coordination_number": 6.13, "oxygen_bond_angstrom": 2.788, "share_of_its_oxygens_on_Si": 0.3, "share_of_its_oxygens_on_Hf": 0.7}}, "Si_O_Si_bridges": 43, "oxygens_on_one_Si": 10, "O_O_bonds": 0}, "structure_from_the_learned_potentials": {"cell_angstrom": [10.5, 10.5, 29.0], "elements": "Si O Si O O O O O O Si O O Si O O O Si O O O Si O O O Si O O O O O Si O Si Si Si Si Si Si O O O O O Si Si O O O Si O O Si O Si Si O O Si O Si O O O O Si O O O O O Si O O Hf O O O O O O O O Hf Hf O Hf O O Hf O O O O O O O O O Hf Hf Hf Hf Hf Hf Hf O Hf O O O O O Hf Hf Hf Hf O O O Hf O O O Hf O O O Hf O O O O O Hf Hf O O O O Hf O Hf O O O O Ra Al Ra O Ra O O Al Al O Ra O Al O O O", "tags": "001010011000010001111111000001010000111000110110110101100110010001101110211221221112112121212112221212111221111211212211222211222212122112121221111111111111111111", "positions_angstrom": [[4.132, 8.754, 5.8], [2.688, 8.373, 5.098], [0.638, 10.082, 12.4], [7.721, 10.191, 6.161], [10.129, 9.653, 13.568], [3.812, 10.216, 6.408], [1.936, 1.716, 5.919], [3.959, 3.064, 10.02], [5.632, 9.31, 10.288], [5.612, 3.394, 6.512], [0.353, 2.418, 8.008], [10.269, 0.332, 6.514], [8.254, 7.881, 8.336], [9.486, 2.787, 10.2], [8.756, 3.938, 7.771], [3.432, 5.638, 8.218], [9.342, 2.672, 8.602], [1.585, 2.148, 10.239], [2.095, 6.471, 12.746], [6.024, 1.473, 9.97], [4.754, 7.979, 10.62], [6.294, 4.031, 10.652], [5.506, 0.397, 12.377], [1.511, 6.56, 10.078], [0.407, 1.832, 6.47], [3.043, 1.366, 8.188], [9.001, 9.326, 8.318], [4.945, 4.82, 6.089], [0.233, 7.231, 5.42], [1.314, 8.774, 11.722], [9.237, 6.753, 5.858], [3.565, 7.931, 9.535], [8.638, 3.799, 6.144], [2.546, 6.866, 8.843], [3.883, 5.871, 6.663], [1.753, 7.31, 5.946], [1.147, 7.132, 11.585], [6.149, 1.079, 13.7], [3.643, 0.521, 10.574], [9.83, 2.774, 5.643], [2.514, 5.866, 5.768], [5.71, 3.415, 8.116], [1.718, 0.63, 13.162], [1.514, 2.25, 13.478], [7.04, 8.724, 5.942], [6.0, 2.706, 13.591], [0.49, 2.858, 12.385], [8.46, 1.379, 8.124], [5.54, 3.006, 9.661], [10.376, 0.502, 11.291], [4.424, 7.41, 6.688], [8.474, 7.168, 11.465], [5.634, 8.903, 5.138], [6.113, 5.414, 11.45], [0.193, 2.068, 11.007], [9.16, 6.843, 7.481], [8.917, 5.226, 5.43], [3.029, 1.762, 9.734], [8.222, 7.348, 9.861], [3.354, 1.25, 6.619], [6.888, 8.104, 7.464], [10.05, 6.801, 11.821], [7.098, 3.296, 5.847], [4.581, 2.198, 6.108], [8.854, 0.055, 7.274], [4.926, 5.197, 12.683], [5.294, 0.642, 14.994], [1.863, 7.658, 7.565], [7.561, 5.889, 12.004], [5.555, 6.562, 10.468], [5.245, 0.295, 10.803], [8.114, 7.74, 5.195], [9.187, 1.526, 23.848], [9.18, 10.198, 19.761], [1.356, 4.817, 16.559], [6.378, 1.523, 23.898], [9.188, 5.028, 23.845], [0.009, 8.546, 19.886], [1.448, 3.274, 22.086], [3.943, 8.524, 23.849], [7.979, 8.49, 20.2], [0.217, 6.67, 18.179], [1.457, 8.419, 18.466], [10.482, 10.273, 23.474], [8.098, 3.556, 18.107], [4.154, 3.245, 19.838], [3.938, 1.531, 23.843], [5.321, 4.858, 19.415], [7.815, 1.525, 22.375], [8.415, 1.557, 20.207], [3.979, 6.774, 21.889], [5.316, 9.834, 17.891], [9.194, 8.526, 23.848], [8.005, 5.107, 20.196], [5.396, 8.367, 19.94], [3.935, 5.028, 23.849], [6.377, 5.024, 23.899], [3.973, 3.281, 21.889], [6.955, 5.2, 18.223], [5.232, 6.775, 23.474], [6.728, 8.504, 18.411], [2.566, 5.026, 22.373], [9.252, 3.405, 19.748], [9.41, 6.791, 19.781], [4.131, 6.736, 19.686], [6.698, 3.275, 22.085], [10.485, 6.775, 23.47], [4.318, 6.935, 14.832], [1.003, 8.808, 16.58], [2.728, 1.6, 20.247], [2.415, 1.474, 16.578], [9.224, 3.274, 21.891], [1.45, 5.022, 18.589], [2.468, 3.37, 15.928], [7.815, 5.025, 22.374], [4.259, 10.128, 19.685], [9.227, 10.273, 21.89], [1.128, 5.025, 23.896], [8.072, 6.873, 18.15], [1.792, 1.493, 18.469], [1.128, 1.524, 23.902], [6.384, 8.526, 23.9], [6.701, 10.274, 22.082], [5.227, 3.275, 23.472], [6.621, 5.094, 16.277], [0.193, 0.328, 18.621], [6.703, 6.776, 22.088], [5.235, 10.273, 23.473], [1.451, 10.275, 22.086], [3.978, 10.272, 21.891], [2.727, 6.753, 18.265], [9.228, 6.776, 21.888], [3.035, 3.418, 18.124], [2.57, 8.526, 22.374], [2.564, 1.525, 22.375], [5.156, 1.566, 19.485], [2.839, 5.026, 20.23], [1.454, 6.777, 22.08], [4.256, 4.331, 15.437], [10.478, 3.274, 23.475], [0.841, 2.611, 14.89], [7.819, 8.525, 22.376], [1.134, 8.523, 23.897], [2.873, 8.431, 20.223], [8.361, 8.7, 15.292], [5.376, 6.85, 17.696], [6.345, 1.641, 17.119], [4.638, 3.728, 13.764], [9.833, 6.671, 15.536], [8.033, 10.049, 18.105], [9.905, 0.333, 16.018], [7.684, 0.547, 13.83], [0.443, 3.042, 18.643], [5.088, 5.918, 16.039], [3.816, 6.68, 13.158], [2.75, 10.115, 18.377], [3.462, 9.472, 15.483], [4.297, 8.009, 12.168], [8.338, 9.388, 13.7], [0.022, 5.064, 20.06], [2.993, 2.972, 13.684], [7.995, 8.444, 12.289]]}, "structure_after_r2SCAN": {"cell_angstrom": [10.5, 10.5, 29.0], "elements": "Si O Si O O O O O O Si O O Si O O O Si O O O Si O O O Si O O O O O Si O Si Si Si Si Si Si O O O O O Si Si O O O Si O O Si O Si Si O O Si O Si O O O O Si O O O O O Si O O Hf O O O O O O O O Hf Hf O Hf O O Hf O O O O O O O O O Hf Hf Hf Hf Hf Hf Hf O Hf O O O O O Hf Hf Hf Hf O O O Hf O O O Hf O O O Hf O O O O O Hf Hf O O O O Hf O Hf O O O O Ra Al Ra O Ra O O Al Al O Ra O Al O O O", "tags": "001010011000010001111111000001010000111000110110110101100110010001101110211221221112112121212112221212111221111211212211222211222212122112121221111111111111111111", "positions_angstrom": [[4.132, 8.754, 5.8], [2.688, 8.373, 5.098], [0.482, 10.071, 12.506], [7.721, 10.191, 6.161], [10.052, 9.491, 13.701], [3.812, 10.216, 6.408], [1.936, 1.716, 5.919], [3.922, 2.935, 10.063], [5.741, 9.251, 10.162], [5.612, 3.394, 6.512], [0.353, 2.418, 8.008], [10.269, 0.332, 6.514], [8.254, 7.881, 8.336], [9.492, 2.766, 10.191], [8.756, 3.938, 7.771], [3.432, 5.638, 8.218], [9.342, 2.672, 8.602], [1.509, 1.678, 10.207], [2.118, 6.559, 12.74], [6.043, 1.427, 9.908], [4.819, 7.945, 10.482], [6.318, 4.008, 10.507], [5.664, 0.259, 12.302], [1.521, 6.607, 10.09], [0.407, 1.832, 6.47], [3.043, 1.366, 8.188], [9.001, 9.326, 8.318], [4.945, 4.82, 6.089], [0.233, 7.231, 5.42], [1.196, 8.837, 11.731], [9.237, 6.753, 5.858], [3.585, 7.954, 9.452], [8.638, 3.799, 6.144], [2.546, 6.866, 8.843], [3.883, 5.871, 6.663], [1.753, 7.31, 5.946], [1.134, 7.184, 11.589], [6.253, 1.197, 13.488], [3.729, 0.379, 10.556], [9.83, 2.774, 5.643], [2.514, 5.866, 5.768], [5.71, 3.415, 8.116], [1.556, 0.653, 13.216], [1.636, 2.333, 13.32], [7.04, 8.724, 5.942], [6.262, 2.749, 13.004], [0.651, 2.939, 12.189], [8.46, 1.379, 8.124], [5.504, 2.942, 9.634], [10.114, 0.536, 11.514], [4.424, 7.41, 6.688], [8.468, 7.17, 11.498], [5.634, 8.903, 5.138], [6.133, 5.401, 11.267], [0.153, 1.978, 10.996], [9.16, 6.843, 7.481], [8.917, 5.226, 5.43], [3.024, 1.597, 9.763], [8.254, 7.422, 9.889], [3.354, 1.25, 6.619], [6.888, 8.104, 7.464], [10.051, 6.806, 11.832], [7.098, 3.296, 5.847], [4.581, 2.198, 6.108], [8.854, 0.055, 7.274], [4.928, 5.17, 12.431], [5.273, 1.228, 14.754], [1.863, 7.658, 7.565], [7.556, 5.853, 11.88], [5.61, 6.536, 10.247], [5.342, 0.207, 10.738], [8.114, 7.74, 5.195], [9.804, 1.6, 23.481], [9.715, 10.231, 19.43], [1.843, 4.941, 16.282], [6.995, 1.598, 23.532], [9.805, 5.103, 23.479], [0.583, 8.597, 19.632], [2.065, 3.349, 21.72], [4.56, 8.599, 23.482], [8.572, 8.554, 19.795], [0.804, 6.792, 17.905], [2.008, 8.554, 18.209], [11.099, 10.347, 23.108], [8.696, 3.657, 17.74], [4.73, 3.294, 19.467], [4.555, 1.605, 23.477], [5.896, 4.919, 19.1], [8.432, 1.6, 22.008], [8.994, 1.622, 19.862], [4.596, 6.848, 21.523], [5.911, 9.969, 17.338], [9.811, 8.601, 23.482], [8.559, 5.182, 19.844], [6.041, 8.413, 19.296], [4.552, 5.103, 23.483], [6.994, 5.098, 23.533], [4.59, 3.356, 21.522], [7.478, 5.265, 17.847], [5.849, 6.849, 23.108], [7.4, 8.649, 17.494], [3.184, 5.101, 22.006], [9.803, 3.478, 19.385], [9.923, 6.881, 19.416], [4.773, 6.833, 19.274], [7.315, 3.35, 21.719], [11.102, 6.85, 23.104], [4.578, 6.881, 14.626], [1.505, 8.899, 16.311], [3.327, 1.725, 19.928], [2.547, 1.474, 16.226], [9.841, 3.348, 21.525], [2.011, 5.134, 18.298], [2.829, 3.394, 15.677], [8.432, 5.1, 22.008], [4.976, 10.154, 19.243], [9.844, 10.348, 21.524], [1.745, 5.1, 23.53], [8.657, 6.88, 17.723], [2.344, 1.523, 18.204], [1.745, 1.598, 23.536], [7.001, 8.601, 23.534], [7.318, 10.349, 21.716], [5.844, 3.35, 23.106], [6.931, 4.839, 15.984], [0.834, 0.272, 18.383], [7.32, 6.851, 21.722], [5.852, 10.348, 23.106], [2.068, 10.35, 21.72], [4.595, 10.346, 21.525], [3.286, 6.857, 17.95], [9.845, 6.851, 21.522], [3.582, 3.409, 17.734], [3.187, 8.601, 22.008], [3.181, 1.6, 22.009], [5.756, 1.627, 19.095], [3.422, 5.065, 19.865], [2.071, 6.851, 21.714], [4.571, 4.29, 15.066], [11.095, 3.348, 23.108], [1.039, 2.888, 14.696], [8.436, 8.6, 22.009], [1.752, 8.598, 23.531], [3.516, 8.531, 19.875], [7.984, 8.607, 15.508], [5.889, 6.793, 17.246], [6.967, 1.856, 16.69], [4.829, 3.62, 13.437], [10.485, 6.828, 15.382], [8.674, 10.208, 17.698], [10.481, 0.599, 15.82], [7.664, 0.502, 13.906], [1.0, 3.07, 18.344], [5.476, 5.821, 15.713], [3.901, 6.64, 13.04], [3.4, 10.202, 18.027], [3.991, 9.553, 15.314], [4.368, 7.957, 12.022], [8.236, 9.302, 13.894], [0.566, 5.135, 19.714], [3.176, 2.893, 13.37], [7.964, 8.352, 12.452]]}, "run_times": ["melt and quench of 2 cells with the learned potential PET-MAD, 64 runs (162 atoms): 1,942 to 4,843 s each on 4 vCPUs (AMD EPYC, Intel Xeon).", "r²SCAN relaxation, 128 runs (162 atoms): 213 to 3,487 s each on 16 vCPUs (AMD EPYC, Intel Xeon).", "HSE06 single point, 4 runs (162 atoms): 489 to 642 s each on 16 vCPUs (AMD EPYC)."]}